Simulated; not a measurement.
{"what": "The passage of one Cl atom through hexagonal bilayer SiO₂ with no defect.", "series": ["Non-metal atoms through hexagonal bilayer SiO₂ with no defect (the atom changes)", "Cl atoms through openings in hexagonal bilayer SiO₂ (the opening changes)", "Cl atoms through sheets with no defect (the sheet changes)"], "method": "Plane-wave PAW DFT in VASP 6.6.1, with Gaussian smearing of 0.01 eV, and a correction of the energy for the cell's dipole. Structures, and every value that names no other method, are from r²SCAN+rVV10 on Γ alone, at its own lattice constant. Structures, paths and vibrations are on quicker settings (450 eV, coarser grids and softer datasets), and the values under energies are single points at 500 eV. At each minimum and top the next lower total moment was tried too. So was the next higher, if the free guest and the empty sheet have that much, if moments were opposed, or if the gap for turning a spin was under 1.2 eV. Where a low-lying state had two or more unpaired electrons on separate atoms, one start with those opposed was tried as well. The values of HSE06+D3(BJ), rev-vdW-DF2, RPBE+D3(0) are single points at those structures, from r²SCAN+rVV10's lowest spin state and any of another total within 0.4 eV, and not their own minima or saddles. D3 is added by the library dftd3, with no three-body term. The periodic cell is neutral, with one guest, and the sheet free-standing, with no substrate or field. Spin is collinear, with no spin–orbit coupling. Energies are static, with no zero-point or thermal terms, except where they say so.", "search": "The learned potential PET-MAD-S 1.6 proposed the structures: it dropped the atom on up to ten spots of each face (or of one, where they're alike) and put it at 16 random places in the sheet, all within 3.2 Å of the cell's middle, and relaxed 2 ways through, of which 1 had its minima relaxed in DFT. The minima and tops given here were then relaxed in r²SCAN+rVV10, with every atom free and the cell fixed, by our own optimiser. A hop's images were roughly relaxed across it, each with a spring to its proposed place, and its saddle was then converged with no spring. A saddle's order was tested only in the guest's own vibrations. The atom was also dropped on any of the usual sites that those lacked in r²SCAN+rVV10 itself, and straight over the potential's best landing if that lay within the sheet and no other drop had reached it. The potential disfavours an unbonded atom, so DFT also followed the way straight through the widest channel. The potential's ways were then considered only if that had a barrier of over 0.3 eV, and without their hops to or from minima over its top. The path is the lowest over all those hops, which may be joined through copies by symmetry. Hops that looked far lower than the highest weren't climbed. No path was tried on which the atom stays behind in place of one of the sheet's, or carries one away, so a lower route may exist.", "lab_check": "This kind missed its only measured barrier: r²SCAN+rVV10 gives 4.2 eV for H through flat graphene, four times the 1.0 eV that one lab infers for it (Sun et al., arXiv:1912.09220), perhaps of another process. H's binding to graphene is within 3% of a value inferred from its lifetime on graphite, and Si's bond in graphene's vacancy within 4% of its imaged length. Six of seven observed sites or moments are right. The exception is H on h-BN, which is seen on B in a thin film, and here rests unbonded. Nothing is checked for the chalcogenides, or for a barrier at a defect.", "known_errors": "The search can miss a lower path or minimum. Two random cases that were searched again, harder and from another seed, gave the same within 1 meV, which is too few to say how often. The cell's size is still untested for atoms. The other functionals are at the main one's lattice constant, so part of their spread is strain. In graphene and h-BN, RPBE gains about 0.8 eV for each Å by which the sheet's bonds lengthen in all, which can be most of a low barrier, and rev-vdW-DF2 a third of that. ", "definitions": "A minimum counts if the guest has pulled none of the sheet's atoms from its place, or else only where no other was found. A landing is the lowest such one that an atom dropped from that side relaxed into, which can lie within the sheet, or any lower one on the paths at over 2.6 Å from the middle on that side, if the way from there has the same top. A barrier is the path's top over that landing, so it leaves out the energy to get away again afterwards. The binding energy is the free atom's and the empty sheet's, less that of the deepest minimum that counts, which needn't lie on the path. A height is over the sheet's middle plane, as that lies about the atom.", "empty_sheet": {"cell": "Si28O56", "lattice_constant_A": 5.261, "faces_are_alike": true, "widest_straight_channel_radius_to_the_nuclei_A": 2.61, "cell_moment_muB": 0, "gap_between_the_cells_levels_at_Γ_eV": {"r²SCAN+rVV10": 6.09, "HSE06+D3(BJ)": 7.34}}, "free_atom_moment_muB": {"r²SCAN+rVV10": 1.0, "HSE06+D3(BJ)": 1.0, "rev-vdW-DF2": 1.0, "RPBE+D3(0)": 1.0}, "outcome": "In r²SCAN+rVV10 the top lies 0.4 eV over the free atom, so a landed atom leaves the sheet more easily than it passes, unless leaving has as high a barrier, which wasn't calculated.", "energies": {"barrier_from_above_eV": {"r²SCAN+rVV10": 0.61, "HSE06+D3(BJ)": 0.77, "rev-vdW-DF2": 0.61, "RPBE+D3(0)": 0.95}, "binding_energy_eV": {"r²SCAN+rVV10": 0.38, "rev-vdW-DF2": 0.39, "RPBE+D3(0)": 0.19}, "top_over_the_free_atom_eV": {"r²SCAN+rVV10": 0.42, "HSE06+D3(BJ)": 0.63, "rev-vdW-DF2": 0.36, "RPBE+D3(0)": 0.73}, "top_over_the_deepest_minimum_eV": {"r²SCAN+rVV10": 0.79, "HSE06+D3(BJ)": 0.72, "rev-vdW-DF2": 0.75, "RPBE+D3(0)": 0.93}, "deepest_minimum_over_half_a_molecule_of_Cl₂_eV": {"r²SCAN+rVV10": 0.91, "HSE06+D3(BJ)": 1.23, "rev-vdW-DF2": 1.02, "RPBE+D3(0)": 1.11}, "top_over_half_a_molecule_of_Cl₂_eV": {"r²SCAN+rVV10": 1.71, "HSE06+D3(BJ)": 1.95, "rev-vdW-DF2": 1.77, "RPBE+D3(0)": 2.03}}, "the_guest's_vibrations_per_cm": {"about": "Harmonic, and negative where imaginary. The sheet is held still, so the top's lowest, which is taken as the one along the path, can be real. Those under about 100, or 200 for H, are within the noise.", "at_the_landing_from_above": [-38, 49, 67], "at_the_top": [-95, 207, 226]}, "what_zero_point_energy_would_add_to_the_barrier_eV": 0.02, "rates": {"about": "Passages a second of an atom at the upper landing, by harmonic transition-state theory with no tunnelling: the prefactor times exp(−barrier/kT). The prefactor has only the guest's own vibrations and zero-point energy, with the sheet held still and soft or imaginary modes taken as at least 50 cm⁻¹, so it's rough, by a factor of ten or more. It leaves out getting away on the far side, and the atom's leaving, pairing or etching the sheet by easier ways.", "at_25_C": {"log10_of_the_prefactor_per_s": 11.0, "log10_of_the_rate_per_s": {"r²SCAN+rVV10": 0.7, "HSE06+D3(BJ)": -2.0, "rev-vdW-DF2": 0.7, "RPBE+D3(0)": -5.1}, "spread_in_decades": 5.7}, "at_400_C": {"log10_of_the_prefactor_per_s": 11.0, "log10_of_the_rate_per_s": {"r²SCAN+rVV10": 6.5, "HSE06+D3(BJ)": 5.3, "rev-vdW-DF2": 6.5, "RPBE+D3(0)": 3.9}, "spread_in_decades": 2.5}}, "landing_from_above": {"height_A": 4.42, "nearest_neighbours_A": {"O": [2.75]}, "moment_in_the_guest's_paw_sphere_muB": 0.69, "guest_bader_charge_e": -0.04, "largest_move_of_a_sheet_atom_A": 0.14, "cell_moment_muB": {"r²SCAN+rVV10": 1.0, "HSE06+D3(BJ)": 1.0, "rev-vdW-DF2": 1.0, "RPBE+D3(0)": 1.0}, "gap_between_the_cells_levels_at_Γ_eV": {"r²SCAN+rVV10": 1.46, "HSE06+D3(BJ)": 2.7}}, "deepest_minimum": {"height_A": 0.0, "nearest_neighbours_A": {"O": [2.96, 2.97, 3.1, 3.1, 3.1, 3.11], "Si": [3.42, 3.42, 3.42, 3.42, 3.45, 3.45]}, "moment_in_the_guest's_paw_sphere_muB": 0.62, "guest_bader_charge_e": -0.14, "largest_move_of_a_sheet_atom_A": 0.08, "cell_moment_muB": {"r²SCAN+rVV10": 1.0, "HSE06+D3(BJ)": 1.0, "rev-vdW-DF2": 1.0, "RPBE+D3(0)": 1.0}, "gap_between_the_cells_levels_at_Γ_eV": {"r²SCAN+rVV10": 0.6, "HSE06+D3(BJ)": 1.84}}, "top_of_the_path": {"height_A": 2.2, "nearest_neighbours_A": {"O": [2.56, 2.56, 2.79, 2.8, 2.8, 2.8], "Si": [3.09, 3.09, 3.1, 3.11, 3.14, 3.15]}, "moment_in_the_guest's_paw_sphere_muB": 0.62, "guest_bader_charge_e": -0.16, "largest_move_of_a_sheet_atom_A": 0.19, "cell_moment_muB": {"r²SCAN+rVV10": 1.0, "HSE06+D3(BJ)": 1.0, "rev-vdW-DF2": 1.0, "RPBE+D3(0)": 1.0}, "gap_between_the_cells_levels_at_Γ_eV": {"r²SCAN+rVV10": 1.29, "HSE06+D3(BJ)": 2.48}, "energy_of_deforming_the_sheet_alone_eV": 0.24}, "held_in_the_widest_channel": {"about": "In r²SCAN+rVV10 on the quicker settings, with the atom held at the height at which that is narrowest, and all else roughly relaxed on a spring. It needn't be a minimum or a saddle.", "over_the_free_atom_eV": 0.31}, "path": {"about": "From above to below, in r²SCAN+rVV10 on the quicker settings. Energies count from the landing from above, and the images' include the smearing's entropy. Images are only roughly relaxed, on springs, and can lie a few per cent over a saddle. Of two humps in a hop that mirror each other only one was climbed.", "steps": [{"minimum_eV": 0.0, "height_A": 4.42, "nearest_neighbours_A": {"O": [2.75]}}, {"hop": "climbed", "top_eV": 0.63, "images_height_A": [4.42, 4.23, 4.0, 3.45, 2.92, 2.2, 1.86, 1.33, 0.8, 0.27, -0.26, -0.8, -1.33, -1.86, -2.39, -2.92, -3.45, -4.0, -4.23, -4.42], "images_eV": [0.0, 0.01, 0.05, 0.18, 0.42, 0.63, 0.58, 0.38, 0.13, -0.12, -0.12, 0.13, 0.38, 0.58, 0.62, 0.42, 0.18, 0.05, 0.01, 0.0], "images_cell_moment_muB": [1.0, 1.0, 1.0, 1.0, 1.0, 1.0, 1.0, 1.0, 1.0, 1.0, 1.0, 1.0, 1.0, 1.0, 1.0, 1.0, 1.0, 1.0, 1.0, 1.0], "its_dips_relaxed": [{"minimum_eV": -0.17, "height_A": -0.0, "nearest_neighbours_A": {"O": [2.96, 2.96, 3.1, 3.1, 3.11, 3.11], "Si": [3.42, 3.42, 3.42, 3.42, 3.45, 3.45]}}]}, {"minimum_eV": 0.0, "height_A": -4.42, "nearest_neighbours_A": {"O": [2.75]}}]}, "structures": {"about": "Cartesian positions in Å, from r²SCAN+rVV10, of the guest and then of 24 of the sheet's atoms about its way.", "cell": [[13.154, 4.557, 0.0], [-10.523, 9.113, 0.0], [0.0, 0.0, 18.0]], "empty": ["O 1.33 2.30 2.15", "O 1.30 2.26 -2.15", "O 2.61 0.00 2.15", "O 2.65 0.00 -2.15", "O -1.30 2.26 2.15", "O -1.33 2.30 -2.15", "Si -2.63 -1.52 1.61", "O -2.63 -1.52 0.00", "Si -2.63 -1.52 -1.61", "Si 0.00 -3.04 1.61", "O 0.00 -3.04 0.00", "Si 0.00 -3.04 -1.61", "O -1.30 -2.26 2.15", "O -1.33 -2.30 -2.15", "Si -2.63 1.52 1.61", "O -2.63 1.52 0.00", "Si -2.63 1.52 -1.61", "O -2.65 0.00 2.15", "O -2.61 0.00 -2.15", "Si 2.63 -1.52 1.61", "O 2.63 -1.52 0.00", "Si 2.63 -1.52 -1.61", "O 1.33 -2.30 2.15", "O 1.30 -2.26 -2.15"], "landing_from_above": ["Cl -0.97 0.00 4.42", "O 1.27 2.21 2.15", "O 1.28 2.22 -2.15", "O 2.71 0.00 2.15", "O 2.69 0.00 -2.14", "O -1.37 2.37 2.13", "O -1.35 2.34 -2.14", "Si -2.63 -1.53 1.61", "O -2.64 -1.50 0.00", "Si -2.63 -1.52 -1.62", "Si 0.00 -3.04 1.61", "O 0.01 -3.04 0.00", "Si 0.00 -3.04 -1.61", "O -1.37 -2.37 2.13", "O -1.35 -2.34 -2.14", "Si -2.63 1.52 1.61", "O -2.64 1.50 0.00", "Si -2.63 1.52 -1.62", "O -2.51 0.00 2.15", "O -2.56 0.00 -2.16", "Si 2.63 -1.52 1.62", "O 2.63 -1.52 0.00", "Si 2.63 -1.52 -1.61", "O 1.27 -2.21 2.15", "O 1.28 -2.22 -2.15"], "deepest_minimum": ["Cl 0.00 0.00 0.00", "O 1.32 2.25 2.16", "O 1.32 2.26 -2.16", "O 2.68 0.00 2.13", "O 2.67 0.00 -2.13", "O -1.33 2.28 2.16", "O -1.33 2.27 -2.16", "Si -2.65 -1.52 1.61", "O -2.67 -1.57 0.00", "Si -2.65 -1.52 -1.61", "Si 0.00 -3.01 1.62", "O 0.00 -2.97 0.00", "Si 0.00 -3.01 -1.62", "O -1.32 -2.27 2.16", "O -1.32 -2.26 -2.16", "Si -2.65 1.52 1.61", "O -2.68 1.57 0.00", "Si -2.65 1.52 -1.61", "O -2.67 0.00 2.13", "O -2.68 0.00 -2.13", "Si 2.65 -1.52 1.61", "O 2.68 -1.57 0.00", "Si 2.65 -1.52 -1.61", "O 1.32 -2.26 2.16", "O 1.33 -2.27 -2.16"], "top_of_the_path": ["Cl 0.00 0.00 2.20", "O 1.28 2.22 2.15", "O 1.30 2.25 -2.15", "O 2.79 -0.01 2.15", "O 2.67 0.00 -2.14", "O -1.42 2.41 2.14", "O -1.34 2.30 -2.14", "Si -2.65 -1.51 1.61", "O -2.63 -1.53 0.00", "Si -2.63 -1.52 -1.61", "Si 0.03 -3.03 1.61", "O 0.00 -3.02 0.00", "Si 0.00 -3.03 -1.61", "O -1.28 -2.21 2.15", "O -1.32 -2.29 -2.15", "Si -2.68 1.53 1.62", "O -2.64 1.52 0.00", "Si -2.64 1.52 -1.61", "O -2.80 0.01 2.14", "O -2.61 0.00 -2.14", "Si 2.68 -1.54 1.62", "O 2.65 -1.52 0.00", "Si 2.64 -1.52 -1.61", "O 1.42 -2.41 2.14", "O 1.31 -2.25 -2.14"]}, "run_times": ["r²SCAN+rVV10 relaxations of the perfect sheet's unit in VASP, at eight lattice constants (12 atoms): 2,775 s on 8 vCPUs (AMD EPYC).", "r²SCAN+rVV10 relaxation in VASP, with any trials of other spin states, 7 runs (84 to 85 atoms): 562 to 6,207 s each on 16 vCPUs (AMD EPYC, Intel Xeon).", "a search for resting places and paths, by the learned potential PET-MAD-S 1.6 (85 atoms): 284 s on 8 vCPUs (Intel Xeon).", "r²SCAN+rVV10 relaxation of one image across its path, in VASP, 28 runs (85 atoms): 649 to 2,989 s each on 16 vCPUs (AMD EPYC, Intel Xeon).", "r²SCAN+rVV10 search for a saddle in VASP, with the guest's vibrations and any trials of other spin states there, 2 runs (85 atoms): 2,928 to 4,048 s each on 16 vCPUs (AMD EPYC).", "single points in VASP, with any trials of other spin states, by r²SCAN+rVV10, rev-vdW-DF2, RPBE+D3(0), 4 runs (84 to 85 atoms): 644 to 2,302 s each on 16 vCPUs (AMD EPYC).", "single points in VASP, with any trials of other spin states, by r²SCAN+rVV10, HSE06+D3(BJ), 4 runs (84 to 85 atoms): 429 to 1,520 s each on 32 vCPUs (AMD EPYC, Intel Xeon).", "single points in VASP, with any trials of other spin states, by r²SCAN+rVV10 (84 atoms): 339 s on 16 vCPUs (AMD EPYC).", "the guest's vibrations by finite differences, in r²SCAN+rVV10, in VASP (85 atoms): 1,215 s on 16 vCPUs (AMD EPYC).", "single points in VASP, with any trials of other spin states, by r²SCAN+rVV10, rev-vdW-DF2, RPBE+D3(0), 2 runs (1 to 2 atoms): 167 to 923 s each on 8 vCPUs (AMD EPYC).", "single points in VASP, with any trials of other spin states, by r²SCAN+rVV10, HSE06+D3(BJ), 2 runs (1 to 2 atoms): 165 to 472 s each on 8 vCPUs (AMD EPYC).", "single points in VASP, with any trials of other spin states, by r²SCAN+rVV10 (1 atoms): 139 s on 8 vCPUs (AMD EPYC).", "r²SCAN+rVV10 relaxation in VASP, with any trials of other spin states (2 atoms): 203 s on 8 vCPUs (Intel Xeon)."]}